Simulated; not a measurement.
{"formula": "IrCu7Zn3", "space_group": "Cm", "property": "Bader charges", "method": {"name": "r²SCAN, with Bader's analysis of the density", "program": "our DFT code", "known_error": "In our tests on over 100 crystals, our DFT code's and VASP's mean charges of an element differed by 0.01 e in the median, and by about 0.3 e at most, in perchlorates, where our DFT code's match a calculation with all the electrons."}, "notes": ["Sites are numbered by element in the order of the structure's list, and are given only where an element's atoms differ by 0.05 e or more.", "A Bader charge is not an oxidation state: in a salt it's usually smaller, and in an alloy it also counts how the atoms share the space.", "Our own script averages the atoms' charges, and gives any maximum of the density on a bond between two like atoms of a non-metal or metalloid to those atoms.", "Electrons between the atoms, as in an electride, count as an atom's unless the density has a maximum there.", "The values leave out spin–orbit coupling."], "structure": {"cell": {"a": 5.105, "b": 7.316, "c": 7.623, "beta": 99.28}, "sites": [["Ir", "2a", 0, 0, 0], ["Cu", "2a", 0.0451, 0, 0.3421], ["Cu", "2a", 0.4034, 0, 0.6552], ["Cu", "2a", 0.9285, 0, 0.6599], ["Cu", "4b", 0.205, 0.2525, 0.8226], ["Cu", "4b", 0.2898, 0.2449, 0.1773], ["Zn", "2a", 0.5015, 0, 0.005], ["Zn", "4b", 0.1325, 0.2984, 0.4711]], "relaxed_in": "r²SCAN", "starting_structure": "a calculated one from the Alexandria database"}, "values": {"mean_charges_e": {"Ir": -0.8, "Cu": -0.01, "Zn": 0.28}, "charges_of_unlike_sites_e": {"Cu1": -0.02, "Cu2": -0.08, "Cu3": -0.07, "Cu4": 0.05, "Cu5": 0.02, "Zn1": 0.39, "Zn2": 0.22}, "mean_basin_volumes_Å3": {"Ir": 18.0, "Cu": 12.1, "Zn": 12.6}}, "ground_state": {"method": "r²SCAN", "program": "our DFT code", "energy_above_hull_meV_per_atom": 108, "magnetic_order": "none"}, "run_times": {"this_property": ["Our DFT code, r²SCAN single point with Bader charges (11 atoms, 640 k-points): 80 s on 16 vCPUs (Intel Xeon)."]}}